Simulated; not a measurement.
{"formula": "RbDyGeBr6", "space_group": "P312", "property": "band gap", "method": {"name": "HSE06, without phonons or spin–orbit coupling", "program": "our DFT code"}, "notes": ["HSE06's band edges were sought on its k-mesh, at points where the ground state's bands lie at or near their edges, and where its own levels pointed to a narrower gap. So a place that symmetry doesn't fix is usually taken from those bands, and is only rough.", "Real 4f levels can lie within the gap, and absorb light below it.", "Coordinates of k are in the reciprocal axes of the conventional cell.", "The remaining notes are on the crystal's structure and ground state.", "Dy is calculated as trivalent, with its 4f electrons held in the core, so their moment and levels are left out. Its PAW file is pslibrary's, regenerated with an added f projector that was set by agreement with VASP."], "values": {"band_gap_eV": 4.35, "gap_type": "direct", "valence_top_at": "near k = (0.67, −0.33, 0.25)", "conduction_bottom_at": "near k = (0.67, −0.33, 0.25)", "least_direct_gap_eV": 4.35}, "structure": {"cell": {"a": 7.253, "c": 7.167}, "sites": [["Rb", "1a", 0, 0, 0], ["Dy", "1d", "1/3", "2/3", 0.5], ["Ge", "1f", "2/3", "1/3", 0.5], ["Br", "6l", 0.0009, 0.3764, 0.2744]], "relaxed_in": "r²SCAN+rVV10", "starting_structure": "a calculated one from the Alexandria database"}, "ground_state": {"method": "r²SCAN+rVV10", "program": "our DFT code", "energy_above_hull_meV_per_atom": 27, "band_gap_eV": 3.77, "magnetic_order_without_4f_moments": "none"}, "notes_on_the_results": {"on_the_method": {"known_error": "In our tests on ten ionic halides to which it gave 4 to 6 eV, HSE06 was 1.1 to 2.6 eV narrower than the measured band gap."}}, "run_times": {"this_property": ["Our DFT code, HSE06 single point with band energies (9 atoms, 3×3×3 k-mesh, bands at 6 k-points): 2.6 min on 16 vCPUs (Intel Xeon)."]}}